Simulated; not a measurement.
{"formula": "Sr2SnO4", "space_group": "P4_2/ncm", "property": "Seebeck coefficient against doping and temperature", "of": {"carriers": "holes"}, "method": {"name": "Boltzmann equation at a constant relaxation time, on HSE06's bands with spin–orbit coupling, as our own script fitted them to its levels and r²SCAN's", "program": "The DFT code and BoltzTraP2 26.3.1", "known_error": "In our only tests with gaps over 1 eV in r²SCAN, on three oxides and TiCoSb, whose gaps reach 2.2 eV, it fell short of all 14 measured coefficients, typically by a third."}, "notes": ["BoltzTraP2 interpolated the bands from 83 k-points that symmetry leaves distinct, and misses further points near the edges by about 3 meV.", "Each mass is that of one parabolic band with as many holes and the same conductivity or Seebeck coefficient.", "The values without an axis are for grains of all orientations side by side.", "While one sign of carrier conducts, the coefficient depends on how the relaxation time changes with energy, and not on its length. The second set of values has scattering in proportion to the density of states, which in doped crystals missed measurements by more, nearly always falling short, and sometimes had the wrong sign.", "Doping only moves the Fermi level in the static crystal's bands, which is crude at 10²¹ per cm³. Phonon drag and polarons are left out, and whether the crystal can be so doped or so heated isn't calculated.", "The remaining notes are on the crystal's structure and ground state.", "The gap in r²SCAN is typically 20 to 30% too narrow, by our tests."], "caution": "Some of these results are doubtful; see the notes after them.", "values": {"net_doping_per_cm3": [1e+18, 1e+19, 1e+20, 1e+21], "seebeck_coefficient_microvolt_per_K": {"300 K": [712, 514, 322, 154], "600 K": [813, 615, 417, 224], "900 K": [869, 670, 472, 277]}, "seebeck_coefficient_with_scattering_by_density_of_states_microvolt_per_K": {"300 K": [595, 398, 205, 40], "600 K": [721, 522, 325, 134], "900 K": [787, 589, 391, 197]}, "seebeck_coefficient_by_axis_microvolt_per_K": {"a": {"300 K": [741, 543, 350, 176], "600 K": [836, 638, 440, 246], "900 K": [892, 694, 496, 300]}, "c": {"300 K": [689, 491, 298, 131], "600 K": [786, 588, 390, 195], "900 K": [832, 634, 436, 239]}}, "conductivity_over_relaxation_time_1e18_per_ohm_m_s": {"300 K": [0.0059, 0.059, 0.56, 4.3], "600 K": [0.0028, 0.028, 0.28, 2.5], "900 K": [0.0019, 0.019, 0.19, 1.8]}, "conductivity_over_relaxation_time_by_axis_1e18_per_ohm_m_s": {"a": {"300 K": [0.0039, 0.039, 0.38, 3.3], "600 K": [0.0023, 0.023, 0.23, 2.1], "900 K": [0.0017, 0.017, 0.17, 1.6]}, "c": {"300 K": [0.0099, 0.098, 0.93, 6.3], "600 K": [0.0038, 0.038, 0.38, 3.2], "900 K": [0.0022, 0.022, 0.22, 2.0]}}, "fermi_level_below_the_valence_band_top_eV": {"300 K": [-0.14, -0.08, -0.02, 0.04], "600 K": [-0.38, -0.26, -0.14, -0.01], "900 K": [-0.63, -0.45, -0.27, -0.09]}, "conductivity_mass_in_electron_masses": {"300 K": [4.8, 4.8, 5.0, 6.6], "600 K": [10, 10, 10, 11], "900 K": [15, 15, 15, 16]}, "seebeck_mass_in_electron_masses": {"300 K": [5.4, 5.4, 5.6, 6.3], "600 K": [6.0, 6.0, 6.0, 5.9], "900 K": [6.1, 6.1, 6.1, 6.1]}, "highest_power_factor_over_relaxation_time_1e10_W_per_m_K2_s": {"300 K": 10, "600 K": 12, "900 K": 14}, "doping_at_that_power_factor_per_cm3": {"300 K": 8e+20, "600 K": 1e+21, "900 K": 1e+21}, "seebeck_coefficient_at_that_power_factor_microvolt_per_K": {"300 K": 167, "600 K": 224, "900 K": 277}, "gap_of_these_bands_eV": 4.57}, "structure": {"origin_choice": 2, "cell": {"a": 5.773, "c": 12.502}, "sites": [["Sr", "8i", 0.0116, 0.0116, 0.1468], ["Sn", "4c", 0, 0, 0.5], ["O", "4a", 0.75, 0.25, 0], ["O", "4e", 0.25, 0.25, 0.4753], ["O", "8i", 0.0364, 0.0364, 0.6628]], "relaxed_in": "r²SCAN", "starting_structure": "a calculated one from the Materials Project"}, "ground_state": {"method": "r²SCAN", "program": "dft", "energy_above_hull_meV_per_atom": 0, "magnetic_order": "none"}, "notes_on_the_results": {"notes": ["The bands are r²SCAN's, corrected by a fit to HSE06's own levels at 47 k-points. Near the edges the fit misses a point that is left out of it by about 9 meV, on average.", "The bands have a gap of 4.57 eV, against a gap of 3.62 eV in r²SCAN with spin–orbit coupling.", "Within 0.3 eV of their top, the valence bands have maxima at Γ (one valley), at M (one valley, shared by 2 bands, 0.06 eV lower), at M (one valley, 0.14 eV lower), at A (one valley, 0.14 eV lower) and further off at other points. Near the valence band's top the fit misses one of HSE06's own levels by 30 meV, so a valley there may be only the fit's, and the holes' masses and coefficients may be well off. Valleys with a barrier of under 15 meV between them count as one.", "The highest power factor is sought among the dopings of 10¹⁷ to 10²¹ per cm³ that give the coefficient the carriers' own sign, and leave the Fermi level within 0.5 eV of the gap. At 600 and 900 K it is still rising at one of those limits.", "The remaining notes are on the crystal's structure and ground state.", "The crystal's relaxation began in space group Pccn with 28 atoms in the primitive cell, and ended within 0.03 Å of the higher symmetry of space group P4_2/ncm."]}, "run_times": {"this_property": ["r²SCAN+SOC single point with band energies, 4 runs (28 atoms, 24 k-points): from 26 s (bands at 5 k-points) to 71 s (bands at 55 k-points) on 16 vCPUs (AMD EPYC), summing to 2.9 min.", "Gaussian-process model of a hybrid's correction to the bands, 4 runs: 1 to 2 s each on 4 vCPUs (AMD EPYC), summing to 7 s.", "HSE06+SOC single point with band energies, 6 runs (28 atoms, 8 k-points, light settings): from 66 s to 2.5 min (both of those: bands at 6 k-points) on 32 vCPUs, summing to 9.9 min.", "BoltzTraP2, band interpolation and Boltzmann transport (28 atoms, 28 bands, 83 irreducible k-points): 7 s on 4 vCPUs (AMD EPYC).", "BoltzTraP2, band interpolation and search for valleys (28 atoms, 28 bands, 83 irreducible k-points): 3 s on 4 vCPUs (AMD EPYC).", "Together these used 6.1 vCPU-hours."]}}